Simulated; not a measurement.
{"formula": "MnCr2S4", "space_group": "Fd-3m", "property": "surface energy and band edges", "of": {"face": "(1 0 0)", "terminations": ["half a plane of Mn, with 2 S at 1.15 Å beneath it as cut", "half a plane of Mn, with 2 S at 1.15 Å beneath it as cut"]}, "method": {"name": "r²SCAN on a slab, with HSE06 for the band edges that are marked so", "program": "dft", "known_error": "Magnets with a gap are untested, and on ten faces of other crystals ionisation energies were on average 0.8 eV too low in r²SCAN and 0.4 eV off in HSE06, and up to 1.7 and 1.1 too low."}, "notes": ["The slab was started in the crystal's magnetic order, and no other was tried at the face.", "The band edges are the crystal's own, and leave out the face's states in the gap, which either side may hold.", "The moments are sizes, for each element's outermost atoms, however deep those lie. Each is within a sphere whose radius is about 0.4 of its atom's shortest bond, so a change in that bond at the face changes the value by that alone.", "The cut leaves half of one plane on each side, and a face that ends in a whole plane can have very different values.", "The cut breaks 7.8 Cr–S (2.42 Å) and 3.9 Mn–S (2.38 Å) bonds per nm², for the two new faces together.", "The slab's two sides end in the same planes, but their atoms may lie differently, so its energy and stress are their means, and any pair of numbers has one for each.", "The slab's atoms weren't shaken in DFT, so any distortion that orders the orbitals at the face may have been missed. In our tests with a U on six faces whose ions have a choice of orbitals, shaking lowered two surface energies, by 12 and 23%.", "The slab is bare and stoichiometric. A learned potential (PET-OMat) chose its cut and starting positions, from which r²SCAN relaxed it, with its middle held. A reconstruction may have been missed.", "The remaining notes are on the crystal's structure and ground state.", "r²SCAN can choose the wrong magnetic order, or give one to a crystal that really has none."], "caution": "Some of these results are doubtful; see the notes after them.", "values": {"mean_surface_energy_J_per_m2": 0.85, "ionisation_energy_eV": [6.39, 6.4], "electron_affinity_eV": [4.94, 4.96], "ionisation_energy_hse06_eV": [6.88, 6.9], "electron_affinity_hse06_eV": [4.68, 4.7], "filled_surface_states_above_valence_top_eV": 0.92, "mean_tensile_surface_stress_averaged_over_directions_N_per_m": -0.4, "outer_atoms_move_out_from_slab_middle_A": [{"Mn": -1.94}, {"Mn": -1.97}], "moment_within_spheres_of_topmost_atoms_μB": [{"Mn": 3.81, "Cr": 2.74}, {"Mn": 3.76, "Cr": 2.74}], "their_moment_within_spheres_in_the_crystal_μB": [{"Mn": 4.09, "Cr": 2.79}, {"Mn": 4.09, "Cr": 2.79}]}, "structure": {"origin_choice": 2, "cell": {"a": 10.104}, "sites": [["Mn", "8a", 0.125, 0.125, 0.125], ["Cr", "16d", 0.5, 0.5, 0.5], ["S", "32e", 0.2612, 0.2612, 0.2612]], "relaxed_in": "r²SCAN", "starting_structure": "a measured one from the Crystallography Open Database", "slab": {"atoms": 112, "thickness_A": 20.2, "surface_cell": {"a": 7.14, "b": 14.29, "gamma": 90.0}}}, "ground_state": {"method": "r²SCAN", "program": "dft", "energy_above_hull_meV_per_atom": 0, "magnetic_order": "ferrimagnetic"}, "notes_on_the_results": {"notes": ["Relaxing forms new Mn–S bonds of 2.48 Å in place of severed ones.", "It moves Mn atoms by up to 2.0 Å, so the values are of a face that has rearranged, and may no longer end as it was cut.", "Another cut of this face, which the learned potential puts about as low or lower, wasn't calculated to the end or failed a check.", "The remaining notes are on the crystal's structure and ground state.", "Without a U, the gap in r²SCAN of a compound with moments on an open d shell can be several times too narrow."]}, "run_times": {"this_property": ["The learned potential PET-OMat, first guess at the structure, which DFT may not use (14 atoms): 7 s on 4 vCPUs (Intel Xeon).", "The learned potential PET-OMat, screening and relaxations of candidate slabs, 4 runs: from 1.8 min (at most 96 atoms, 1 face) to 5.6 min (at most 96 atoms, 7 faces) on 16 vCPUs (AMD EPYC), summing to 13 min.", "r²SCAN single point, 24 runs (spin-polarised): from 26 s (42 atoms, 9 k-points, cell with vacuum) to 8.1 min (70 atoms, 48 k-points, cell with vacuum) on 16 vCPUs (AMD EPYC), summing to 64 min.", "r²SCAN single point, 5 runs (spin-polarised): from 22 s (14 atoms, 45 k-points) to 68 s (14 atoms, 120 k-points) on 4 vCPUs (AMD EPYC), summing to 3.4 min.", "r²SCAN single point (84 atoms, 40 k-points, spin-polarised, cell with vacuum): 4.7 min on 32 vCPUs (AMD EPYC).", "r²SCAN relaxation in a fixed cell, 10 runs (spin-polarised, cell with vacuum): from 63 s (42 atoms, 6 k-points, 5 steps) to 8.9 min (84 atoms, 18 k-points, 7 steps) on 16 vCPUs (AMD EPYC), summing to 41 min.", "r²SCAN single point with band energies, 2 runs (bands at 14 k-points, spin-polarised, cell with vacuum): 3.7 min (70 atoms, 12 k-points) and 11 min (112 atoms, 8 k-points) on 16 vCPUs (AMD EPYC).", "r²SCAN single point with band energies (14 atoms, 3×3×3 k-mesh, bands at 1 k-point, spin-polarised): 8 s on 4 vCPUs (AMD EPYC).", "HSE06 single point with band energies (14 atoms, 3×3×3 k-mesh, bands at 3 k-points, spin-polarised): 69 s on 16 vCPUs (AMD EPYC).", "HSE06 single point, 2 runs (6 k-points, spin-polarised, cell with vacuum): 1.8 h (56 atoms) and 4.6 h (84 atoms) on 32 vCPUs.", "HSE06 single point, 2 runs (42 atoms, 6 k-points, spin-polarised, cell with vacuum): 68 to 76 min each on 16 vCPUs (AMD EPYC).", "Together these used 282 vCPU-hours.", "These runs were for 6 cuts of its faces together."]}}